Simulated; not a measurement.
{"formula": "Ba2NbWN5", "space_group": "Cmc2_1", "property": "refractive index and optical absorption", "method": {"name": "r²SCAN by independent particles, moved to HSE06's gap, without excitons, local fields, phonons or spin–orbit coupling", "program": "dft", "known_error": "In our tests on 54 crystals with direct gaps over 1.2 eV, it missed the refractive index measured below the gap by 3% on average, while Abbe numbers were about a quarter too high, and absorption near the edge was often only half the measured."}, "notes": ["If p, d or f levels of W form a band edge, spin–orbit coupling mixes them, which can brighten a weak or forbidden transition, though not one that parity forbids.", "The onsets share the error of HSE06's gap. In our tests on 150 semiconductors to which it gave 1 to 4 eV, HSE06 missed the measured gap by 0.3 eV on average, and was up to about 1 eV too narrow in ionic ones.", "Coordinates of k are in the reciprocal axes of the conventional cell.", "The remaining notes are on the crystal's structure and ground state.", "The gap in r²SCAN is typically 20 to 30% too narrow, by our tests."], "values": {"refractive_index_at_long_wavelengths": 2.53, "electronic_permittivity": 6.4, "refractive_index_at_589_nm": 2.69, "refractive_index_at_589_nm_by_polarisation": {"along a": 2.85, "along b": 2.72, "along c": 2.48}, "birefringence_at_long_wavelengths": 0.273, "birefringence_at_589_nm": 0.364, "abbe_number": 12, "onset_of_direct_absorption_at_1_per_μm_eV": 3.05, "onset_above_band_gap_eV": 0.24, "onset_of_direct_absorption_at_10_per_μm_eV": 3.5, "direct_absorption_at_589_nm_per_μm": 0, "efficiency_of_an_ideal_solar_cell_0.5_μm_thick_by_direct_absorption_percent": 3.7}, "structure": {"cell": {"a": 3.374, "b": 15.657, "c": 11.48}, "sites": [["Ba", "4a", 0, 0.1148, 0], ["Ba", "4a", 0, 0.1362, 0.3577], ["Nb", "4a", 0, 0.2155, 0.6429], ["W", "4a", 0, 0.4423, 0.2332], ["N", "4a", 0, 0.0366, 0.6557], ["N", "4a", 0, 0.2919, 0.0411], ["N", "4a", 0, 0.328, 0.2787], ["N", "4a", 0, 0.329, 0.6733], ["N", "4a", 0, 0.498, 0.3684]], "relaxed_in": "r²SCAN", "starting_structure": "a calculated one from the Alexandria database"}, "ground_state": {"method": "r²SCAN", "program": "dft", "energy_above_hull_meV_per_atom": 32, "magnetic_order": "none"}, "notes_on_the_results": {"notes": ["Every transition is moved up by 0.68 eV, which makes the least direct gap 3.03 eV, as in HSE06. The band gap in HSE06 is 2.81 eV, and without phonons nothing is absorbed between the two.", "The transition across r²SCAN's least direct gap, at a point near k = (0.27, 0, 0), is weak: its Kane energy 2|p|²/m is 0.07 eV, as a mean over polarisations (0.16 along a, 0.00 along b and 0.06 along c). The first transition at that point whose mean Kane energy is 1 eV or more lies 1.94 eV higher.", "The polarisations' onsets lie close together: their spread, from where one reaches 1 per μm to where all do, is 0.03 eV.", "Up to 10 eV, the mean ε₂, smoothed by 0.1 eV, has peaks of 7.4 at 4.2 eV, 7.9 at 5.6 eV and 7.1 at 7.3 eV.", "Sunlight (AM1.5G) offers 3.0 mA/cm² above the band gap of 2.81 eV, of which a film 500 nm thick on a mirror, with no reflection at its front, absorbs 1.6 by direct transitions. With only the radiative loss of a perfect absorber with that gap, a film's efficiency would be 3.7%.", "Spin–orbit coupling, which is left out, narrows the band gap by 0.06 eV, but hardly changes the least direct one."]}, "run_times": {"this_property": ["HSE06 single point with band energies (18 atoms, 40 k-points, bands at 8 k-points): 41 s on 16 vCPUs (AMD EPYC).", "r²SCAN single point with independent-particle optics (18 atoms, 81 k-points, 174 bands, k·p interpolation between the k-points): 2.1 min on 4 vCPUs (AMD EPYC).", "r²SCAN single point with independent-particle optics (18 atoms, 81 k-points, 1 k-point for the optics, 68 empty bands): 56 s on 4 vCPUs (AMD EPYC).", "Together these used 23 vCPU-minutes."]}}